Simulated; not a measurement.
{"formula": "Ba2PtIn3", "space_group": "Cm", "property": "plasma frequency and Fermi velocity", "method": {"name": "r²SCAN", "program": "The DFT code and BoltzTraP2 26.3.1", "known_error": "In our tests on 28 metals, its plasma frequencies missed the measured ones by 13% in the median and were mostly too high, most of all in the magnets Fe and FeSn, at 1.7 and 2.6 times the measured."}, "notes": ["BoltzTraP2 interpolated the bands from 852 irreducible k-points. The sums over the Fermi surface are at 300 K, without spin–orbit coupling. The plasma frequency is Drude's, unscreened. All electrons are taken to have one mean free path λ, which isn't calculated. Correlations that make electrons heavier are left out."], "values": {"plasma_frequency_eV": 2.53, "rms_fermi_velocity_1e5_m_per_s": 5.03, "resistivity_times_mean_free_path_1e-16_ohm_m2": 42.3, "lowest_plasma_frequency_eV": 1.62, "highest_plasma_frequency_eV": 3.04, "resistivity_times_mean_free_path_along_best_axis_1e-16_ohm_m2": 26.5, "resistivity_times_mean_free_path_along_worst_axis_1e-16_ohm_m2": 103}, "structure": {"cell": {"a": 12.272, "b": 4.788, "c": 8.143, "beta": 129.67}, "sites": [["Ba", "2a", 0, 0, 0], ["Ba", "2a", 0.1339, 0, 0.6029], ["Pt", "2a", 0.4187, 0, 0.5982], ["In", "2a", 0.3734, 0, 0.2147], ["In", "2a", 0.6967, 0, 0.9818], ["In", "2a", 0.7731, 0, 0.4144]], "relaxed_in": "r²SCAN", "starting_structure": "a calculated one from the Alexandria database"}, "ground_state": {"method": "r²SCAN", "program": "dft", "energy_above_hull_meV_per_atom": 48, "magnetic_order": "none"}, "notes_on_the_results": {"notes": ["The plasma frequency is 3.04 eV along b, 2.71 at 14° from the normal to the bc plane and 1.62 at 14° from c, with a root mean square of 2.53. On their own k-mesh, these sums have 0.30 states per eV and atom at the Fermi level.", "The resistivity times λ is 26.5 × 10⁻¹⁶ Ω m² along b, 42.4 at 9° from the normal to the bc plane and 103 at 9° from c, with a harmonic mean of 42.3."]}, "run_times": {"this_property": ["r²SCAN single point with band energies (6 atoms, 240 k-points, bands at 116 k-points): 35 s on 4 vCPUs (AMD EPYC).", "r²SCAN single point with band energies, 4 runs (6 atoms, 240 k-points): from 8 s (bands at 320 k-points) to 24 s (bands at 852 k-points) on 16 vCPUs (AMD EPYC), summing to 62 s.", "BoltzTraP2, band interpolation and Boltzmann transport, 3 runs (6 atoms, 4 bands): from 4 s (116 irreducible k-points) to 7 s (852 irreducible k-points) on 4 vCPUs (AMD EPYC), summing to 16 s.", "Together these used 20 vCPU-minutes."]}}